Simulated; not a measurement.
{"formula": "Zr6PtSb2", "space_group": "P-62m", "property": "optical response and colour of a metal", "method": {"name": "r²SCAN", "program": "dft", "known_error": "In our tests on 21 metals, its reflectance near 633 nm missed the measured one by 4 percentage points in the median, but by 19 to 28 in copper, TiN and AuAl₂, and in an earlier test by 38 in VN."}, "notes": ["The spectrum is that of independent particles, without local fields or spin–orbit coupling. The free electrons' damping isn't calculated, but taken as 0.1 eV. The transitions between bands are smeared by 0.1 eV, and their lifetimes, which would smooth peaks and dips, are left out.", "A reflectance is a flat surface's at normal incidence, and the colour is that of its mirror reflection in daylight. They and ε are means over polarisations. The film is free-standing and has that mean ε, and the sunlight is AM1.5G. The sphere is far smaller than the wavelength, and a value for a range is a mean over photon energy.", "The lowest plasmon is taken as the first energy at which ε₁ rises through zero with an ε₂ under 2, or under 5 if that zero is sharp. The strongest peak of energy loss can lie far higher. Over 8 eV ε₁ often grazes zero, so the plasmon can be many eV wide, and another zero could have counted. Its energy hasn't been tested against measurement."], "structure": {"cell": {"a": 7.847, "c": 3.715}, "sites": [["Zr", "3f", 0.4058, 0, 0], ["Zr", "3g", 0.7498, 0, 0.5], ["Pt", "1a", 0, 0, 0], ["Sb", "2d", "1/3", "2/3", 0.5]], "relaxed_in": "r²SCAN", "starting_structure": "a calculated one from the Materials Project"}, "values": {"unscreened_plasma_energy_of_free_electrons_eV": 3.22, "least_unscreened_plasma_energy_over_polarisations_eV": 1.82, "polarisation_of_plasmon_and_onset": "along c", "lowest_plasmon_eV": 17.14, "interband_onset_eV": null, "reflectance_percent": {"450 nm": 47, "550 nm": 55, "633 nm": 54, "650 nm": 54}, "permittivity_at_633_nm": {"ε1": 1.8, "ε2": 21}, "interband_ε2": {"0.5 eV": 47, "0.75 eV": 36, "1 eV": 29, "1.25 eV": 32, "1.5 eV": 34, "2 eV": 21, "3 eV": 13, "5 eV": 9.9}, "colour_CIELAB": {"L*": 79, "a*": -2, "b*": 6, "C*": 6}, "sunlight_absorbed_by_an_opaque_piece_percent": 44, "daylight_through_a_10_nm_film_percent": 23, "width_of_hyperbolic_range_eV": 0.0, "absorption_of_a_small_sphere_in_water_um2_per_um3": {"400 to 700 nm": 15, "700 to 1350 nm": 4.3}, "mean_interband_ε2_from_800_to_2500_nm": 34}, "ground_state": {"method": "r²SCAN", "program": "dft", "energy_above_hull_meV_per_atom": 0, "magnetic_order": "none"}, "notes_on_the_results": {"notes": ["The free electrons' plasma energy is 3.22 eV (1.8 across c and 4.9 along c). The plasmon is given for light polarised along c, where the crystal conducts best. That polarisation's ε₁ first rises through zero at 1.06 eV, but with an ε₂ of 25 that is too damped to count as a plasmon. The lowest zero that is sharp, or has little loss, is the plasmon at 17.14 eV.", "For light polarised along c, the ε₂ of the transitions between bands is already over 1 at 0.3 eV, the lowest energy that is looked at, so no onset is given. A clear window, in which it stays under 1 just above the plasmon, is looked for only where the plasmon lies under 5 eV.", "At 633 nm, by axis, ε is 5.3 + 20i across c and −5.3 + 22i along c. Depending on the polarisation, it reflects 50% across c and 60% along c, a contrast of 10 points.", "The absorption of a small sphere of it in water has no strong, clear peak between 0.5 and 5 eV, but rises to 51 μm² per μm³ by 5 eV. The sphere's plasmon needs ε₁ near −3.5 and a small ε₂.", "From 1.49 eV to 3.24 eV, ε₁ is negative for one polarisation and positive for another, and that is the widest of several such stretches. But to count as hyperbolic it has to be larger in size than ε₂ in both, and no such range is 0.05 eV wide. Within that stretch it comes nearest at 2.01 eV, where ε is 5.6 + 21i across c and −5.9 + 22i along c."]}, "run_times": {"this_property": ["r²SCAN single point with independent-particle optics (9 atoms, 432 k-points, 92 empty bands): 9.0 min on 4 vCPUs (AMD EPYC)."]}}